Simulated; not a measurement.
{"formula": "TlBi2InO6", "space_group": "R3", "property": "spin–orbit splittings at the band edges", "method": {"name": "r²SCAN with spin–orbit coupling", "program": "our DFT code", "known_error": "In our tests on 11 semiconductors with no atom heavier than tellurium, r²SCAN's split-off energies were typically 5% under the measured ones (in Carrier and Wei, arXiv:cond-mat/0403409), while its gaps are usually too narrow, and its spin splittings have had only one test against measurement (Sakano et al., arXiv:1205.3005)."}, "notes": ["The bands, and so the gap, were made self-consistent with spin–orbit coupling, with no atom moved.", "Coordinates of k are in the reciprocal axes of the conventional cell.", "The remaining notes are on the crystal's structure and ground state.", "The gap in r²SCAN is typically 20 to 30% too narrow, by our tests."], "values": {"r²SCAN_gap_without_the_coupling_eV": 2.52, "r²SCAN_gap_with_the_coupling_eV": 2.45, "valence_top_at": "near k = (0.06, 0.21, 1.23)", "conduction_bottom_at": "near k = (0.12, 0.12, 0)", "valence_spin_splitting_meV": 13, "conduction_spin_splitting_meV": 95}, "structure": {"cell": {"a": 5.945, "c": 14.745}, "sites": [["Tl", "3a", 0, 0, 0], ["Bi", "3a", 0, 0, 0.22], ["Bi", "3a", 0, 0, 0.7241], ["In", "3a", 0, 0, 0.5068], ["O", "9b", 0.0315, 0.613, 0.7839], ["O", "9b", 0.0403, 0.2844, 0.6158]], "relaxed_in": "r²SCAN", "starting_structure": "a calculated one from the Alexandria database"}, "ground_state": {"method": "r²SCAN", "program": "our DFT code", "energy_above_hull_meV_per_atom": 35, "magnetic_order": "none"}, "repeats": [{"of": "a study of the band edges with spin–orbit coupling", "report": ["VASP calculated the crystal again in r²SCAN with spin–orbit coupling, self-consistently and with no atom moved. VASP's levels were taken at the k-points of our DFT code's edges. The bands without the coupling are our DFT code's, and so is the finding of which levels have opposed spins.", "Band gap with the coupling: 2.46 eV, indirect, from a point near k = (0.06, 0.21, 1.23) to a point near k = (0.12, 0.12, 0). At the conduction edge's k-point the direct gap is only 93 meV wider. Here k is in the reciprocal axes of the conventional cell.", "Without the coupling, neither edge is a threefold level that lies clear of the other bands, so no split-off energy is given.", "Spins at the valence edge: the band's two branches lie 12 meV apart. The edge is a valley away from the k-points at which time reversal makes them meet, so it has no linear coefficient.", "Spins at the conduction edge: the band's two branches lie 80 meV apart. The edge is a valley away from the k-points at which time reversal makes them meet, so it has no linear coefficient."]}], "notes_on_the_results": {"notes": ["Without the coupling, neither edge is a threefold level that lies clear of the other bands, so no split-off energy is given.", "Spins at the valence edge: the band's two branches lie 13 meV apart. The edge is a valley away from the k-points at which time reversal makes them meet, so it has no linear coefficient. Of such points the band comes nearest to the edge at the zone-boundary point k = (0, 0.5, 1), 119 meV lower, near which its branches part by 2αk, with α of 0.06 eV Å roughly across [0 3 −2] and under 0.05 along it.", "Spins at the conduction edge: the band's two branches lie 95 meV apart. The edge is a valley away from the k-points at which time reversal makes them meet, so it has no linear coefficient. Of such points the band comes nearest to the edge at Γ, 61 meV higher, near which its branches part by 2αk, with α of 0.15 eV Å across [0 0 1] and next to nothing along it."]}, "run_times": {"this_property": ["Our DFT code, r²SCAN+SOC single point with band energies (10 atoms, 4×4×4 k-mesh, with a search for the band edges over many further k-points): 8 s on 16 vCPUs (AMD EPYC)."]}}